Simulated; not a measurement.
{"formula": "MgIr2Al", "space_group": "Fm-3m", "property": "plasma frequency and Fermi velocity", "method": {"name": "r²SCAN", "program": "The DFT code and BoltzTraP2 26.3.1", "known_error": "In our tests on 28 metals, its plasma frequencies missed the measured ones by 13% in the median and were mostly too high, most of all in the magnets Fe and FeSn, at 1.7 and 2.6 times the measured."}, "notes": ["BoltzTraP2 interpolated the bands from 120 irreducible k-points. The sums over the Fermi surface are at 300 K, without spin–orbit coupling. The plasma frequency is Drude's, unscreened. All electrons are taken to have one mean free path λ, which isn't calculated. Correlations that make electrons heavier are left out."], "values": {"plasma_frequency_eV": 7.46, "rms_fermi_velocity_1e5_m_per_s": 11.4, "resistivity_times_mean_free_path_1e-16_ohm_m2": 10.2}, "structure": {"cell": {"a": 6.058}, "sites": [["Mg", "4a", 0, 0, 0], ["Ir", "8c", 0.25, 0.25, 0.25], ["Al", "4b", 0.5, 0.5, 0.5]], "relaxed_in": "r²SCAN", "starting_structure": "a calculated one from the Open Quantum Materials Database"}, "ground_state": {"method": "r²SCAN", "program": "dft", "energy_above_hull_meV_per_atom": 6, "magnetic_order": "none"}, "notes_on_the_results": {"notes": ["On their own k-mesh, these sums have 0.23 states per eV and atom at the Fermi level.", "The remaining notes are on the crystal's structure and ground state.", "Spin–orbit coupling takes the ground state's density of states at the Fermi level from 0.23 to 0.28 per eV per atom."]}, "run_times": {"this_property": ["r²SCAN single point with band energies, 3 runs (4 atoms, 9×9×9 k-mesh): from 3 s (bands at 56 k-points) to 7 s (bands at 320 k-points) on 4 vCPUs (AMD EPYC), summing to 14 s.", "BoltzTraP2, band interpolation and Boltzmann transport, 2 runs (4 atoms, 6 bands): 9 s (120 irreducible k-points) and 16 s (56 irreducible k-points) on 4 vCPUs (Intel Xeon).", "Together these used 2.6 vCPU-minutes."]}}